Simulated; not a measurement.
{"formula": "RbPrCr2O8", "space_group": "P-3m1", "property": "band gap", "method": {"name": "HSE06, without phonons or spin–orbit coupling", "program": "our DFT code", "known_error": "We have no test on chromates, and in our tests on 35 oxides of other early transition metals with wide gaps, HSE06 lay 1.0 eV above the measured edge of absorption on average."}, "notes": ["The chromate ion also absorbs light below this gap, by an excitation within the ion, so the gap is no edge of absorption.", "Real 4f levels can lie within the gap, and absorb light below it.", "The remaining notes are on the crystal's structure and ground state.", "Pr is calculated as trivalent, with its 4f electrons held in the core, so their moment and levels are left out. Its PAW file is pslibrary's, regenerated with an added f projector that was set by agreement with VASP.", "Pr's filled 4f level can really lie above the anions' bands, and narrow the gap greatly. Pr₂O₃'s measured optical gap is 3.9 eV (quoted by Boust et al., arXiv:2110.00400), while in our test HSE06 gave 5.3 with Pr's 4f shell frozen."], "values": {"band_gap_eV": 4.1, "gap_type": "direct", "valence_top_at": "Γ", "conduction_bottom_at": "Γ", "least_direct_gap_eV": 4.1}, "structure": {"cell": {"a": 5.841, "c": 7.961}, "sites": [["Rb", "1a", 0, 0, 0], ["Pr", "1b", 0, 0, 0.5], ["Cr", "2d", "1/3", "2/3", 0.2388], ["O", "2d", "1/3", "2/3", 0.0387], ["O", "6i", 0.1791, 0.8209, 0.3079]], "relaxed_in": "r²SCAN", "starting_structure": "a calculated one from the Alexandria database"}, "ground_state": {"method": "r²SCAN", "program": "our DFT code", "energy_above_hull_meV_per_atom": 12, "band_gap_eV": 3.01, "magnetic_order_without_4f_moments": "none"}, "run_times": {"this_property": ["Our DFT code, HSE06 single point with band energies (12 atoms, 36 k-points, bands at 3 k-points): 25 s on 16 vCPUs (AMD EPYC)."]}}